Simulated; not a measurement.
{"formula": "Mn2Am3Sb3O14", "space_group": "R-3m", "property": "orbital make-up of the electronic states", "method": {"name": "r²SCAN+U (U = 1.7 eV on Mn), with Löwdin's projections of the states", "program": "our DFT code", "known_error": "In our tests on eleven compounds of Cr to Ni, VASP's U, which acts on other orbitals than our DFT code's, gave the d states 1 to 9 points more of the valence edge, in one made the lowest empty state another band's, and moved the d states' centre up by up to 0.4 eV and the anion's p down by up to 0.6 in the five where those were compared, while another choice of orbitals often changes a share by 10 to 60% of itself."}, "notes": ["Our DFT code projects the states on free atoms' orbitals, made orthogonal by Löwdin's method, and our own script averages over energy, so counts and shares are approximate.", "A shell's centre is the mean energy of the middle 80% of its filled states, over all its element's atoms, and its marks are the means around their 10% and 90% points. Its count includes its share of the bonds, so a formally empty shell has one too.", "What a shell has below the lowest energy that is counted, as in the 2s bands of N, O and F, is left out, so its count can be short.", "Energies are from the valence-band top, and states are counted down to −12 eV, or −17 for Sb 5s. A shell may have gaps between its marks, so its centre is a mean and needn't be a level. Weight in a distant band can pull a mark far out, and the centre too.", "The U lowers the filled states of the shell that it acts on and raises the empty ones, so these figures depend on its size.", "In reality the 5f states of Am are much changed by spin–orbit coupling and by correlation, which are left out, so their figures are only a rough guide.", "The shares of the highest filled and the lowest empty state are means over any states that are degenerate with them. Those within 0.3 eV can differ, since a flatter band nearby can outweigh that state.", "The rest of the states lies in shells that aren't named, such as most elements' outer s, or in no orbital, as between the atoms. Most metals' empty p shells aren't projected on, so their neighbours' counts and shares take in part of that weight.", "The d shell of Am is wide enough to take in part of the neighbours' states, so its weight in the filled states can be too high.", "These states are calculated without spin–orbit coupling, which would split Sb 5p.", "The remaining notes are on the crystal's structure and ground state.", "Nearly all the compounds of Am from which the hull is built are copies of like elements' compounds, so a missing competing phase is likelier than usual.", "A partly filled 5f shell has several states in r²SCAN, and a calculation can end in one that is up to 0.1 eV per atom above the lowest, with another gap and another ranking of the magnetic orders. In our tests against measurement, r²SCAN bound trivalent americium too weakly, by about 0.8 eV for each Am atom, and tetravalent by 0.4. So it can make americium divalent where it really isn't.", "The ground state's moments on americium are the spins alone, without the orbital moments that spin–orbit coupling brings. In trivalent americium, the usual kind, the orbital moment cancels the spin, so americium may really have no moment.", "r²SCAN puts the filled 5f levels of americium too high and the empty ones too low, so the real gap may be much wider than r²SCAN's, as it was by 1.5 to 2 eV in our tests of three dioxides.", "The ground state's two gaps alone don't show whether spin–orbit coupling has inverted the bands.", "With spin–orbit coupling a gap in r²SCAN+U is usually too narrow, unless the bands are inverted, so it needn't be nearer the real one than the gap without.", "r²SCAN+U can choose the wrong magnetic order, or give one to a crystal that really has none."], "values": {"filled_shells": {"Mn 3d": {"electrons_per_atom": 5.1, "centre_eV": -3.48, "lower_mark_eV": -5.6, "upper_mark_eV": -1.3}, "Am 6d": {"electrons_per_atom": 1.1, "centre_eV": -4.92, "lower_mark_eV": -6.8, "upper_mark_eV": -3.1}, "Am 5f": {"electrons_per_atom": 6.2, "centre_eV": -0.89, "lower_mark_eV": -2.5, "upper_mark_eV": -0.3}, "Sb 5s": {"electrons_per_atom": 0.7, "centre_eV": -10.17, "lower_mark_eV": -11.3, "upper_mark_eV": -6.6}, "Sb 5p": {"electrons_per_atom": 1.1, "centre_eV": -6.95, "lower_mark_eV": -8.9, "upper_mark_eV": -4.9}, "O 2p": {"electrons_per_atom": 5.0, "centre_eV": -4.6, "lower_mark_eV": -7.4, "upper_mark_eV": -3.0}}, "shares_within_0.3_eV_of_the_valence_band_top_percent": {"Am 5f": 82, "O 2p": 13, "Am 6d": 1, "Mn 3d": 1, "the rest": 2}, "shares_within_0.3_eV_of_the_conduction_band_bottom_percent": {"Am 5f": 84, "O 2p": 11, "Mn 3d": 1, "Sb 5p": 1, "Am 6d": 1, "the rest": 3}, "shares_of_the_highest_filled_state_percent": {"Am 5f": 78, "O 2p": 19, "Mn 3d": 1, "the rest": 2}, "shares_of_the_lowest_empty_state_percent": {"Am 5f": 88, "O 2p": 6, "Sb 5p": 1, "Mn 3d": 1, "Am 6d": 1, "the rest": 3}, "other_spins_edge_below_the_valence_band_top_eV": 1.5, "other_spins_edge_above_the_conduction_band_bottom_eV": 0.33, "top_and_bottom_have_opposite_spins": false}, "structure": {"cell": {"a": 7.484, "c": 17.581}, "sites": [["Mn", "3a", 0, 0, 0], ["Mn", "3b", 0, 0, 0.5], ["Am", "9d", 0.5, 0, 0.5], ["Sb", "9e", 0.5, 0, 0], ["O", "6c", 0, 0, 0.1158], ["O", "18h", 0.133, 0.867, 0.6854], ["O", "18h", 0.1491, 0.8509, 0.4433]], "relaxed_in": "r²SCAN+U (U = 1.7 eV on Mn)", "starting_structure": "a guess, made by putting other elements into another crystal's structure, with its cell estimated from like compounds, by learned potentials and a fit to DFT's volumes"}, "ground_state": {"method": "r²SCAN+U", "program": "our DFT code", "energy_above_hull_meV_per_atom": 0, "magnetic_order": "ferrimagnetic"}, "run_times": {"this_property": ["Our DFT code, r²SCAN+U single point with density of states (22 atoms, 5×5×5 k-mesh, 9×9×9 k-mesh for the density of states, spin-polarised): 2.0 min on 16 vCPUs (Intel Xeon)."]}}